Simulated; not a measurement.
{"formula": "SrNiPuO6", "space_group": "C2/c", "property": "lattice thermal conductivity", "of": {"temperature_K": 300}, "method": {"name": "the phonons' Boltzmann equation with three-phonon, four-phonon and isotope scattering but none by spins, and wave-like tunnelling between branches, on forces from r²SCAN+U", "program": "The DFT code, phono3py 4.13 and FourPhonon 1.3, with our own scripts for the force constants", "known_error": "In our test of r²SCAN near 300 K on 44 crystals that are bonded in three dimensions, it lay typically 13% above single crystals' measured values and 50% above polycrystals', and one in ten was off by a factor of 2. None of those was a metal or a magnet, or held hydrogen."}, "notes": ["The crystal is taken as perfectly ordered, and any mixing of its elements on one kind of site, as in a solid solution, would usually lower the conductivity, and greatly if their masses differ widely.", "The conductivity is a mean over directions, for the perfect lattice as it is at 0 K, whether or not that survives to this temperature.", "The force constants were fitted to the forces in 20 randomly displaced supercells, with Born charges found by perturbation theory with PBEsol+U, on the crystal as relaxed in that, with a U of 6.2 eV on Ni and 4 eV on Pu.", "The strongest bonds set the cubic forces' share, which says little of a loosely held atom.", "The carriers' medians are weighted by the heat that each mode carries, and that of the free path needn't be the product of the other two. These medians follow whichever modes still carry the heat, so more scattering can raise them.", "Branches are counted from the lowest at each wavevector.", "The phonons' mesh has 450 wavevectors, and a listed mode's share of the heat is that of all its equivalent wavevectors together. The modes nearest Γ also stand for the longer waves that the mesh misses, so their shares, and those of the lowest frequencies, depend on the mesh.", "Tunnelling between branches is in the conductivity, and is left out of the shares of the heat and of the medians.", "The heat capacity and the diffusivity too are the vibrations' alone.", "Pu is taken as one isotope, and the defects that radioactive decay leaves in a real crystal, which lower its conductivity, are left out.", "Wavevectors q are in the reciprocal axes of the conventional cell.", "The vibrations are calculated without spin–orbit coupling, which can shift them with such heavy atoms.", "We haven't tested the vibrations of any compound of Np, Pu, Am or Cm against measurement.", "The remaining notes are on the crystal's structure and ground state.", "A partly filled 5f shell has several states in r²SCAN, and a calculation can end in one that is up to 0.1 eV per atom above the lowest, with another gap and another ranking of the magnetic orders. An order of the 5f electrons can distort a crystal far more here than it really does: in our tests it strained a cubic one by 3.5%.", "r²SCAN puts the filled 5f levels of plutonium too high and the empty ones too low, so the real gap may be much wider than r²SCAN's, as it was by 1.5 to 2 eV in our tests of three dioxides.", "With spin–orbit coupling a gap in r²SCAN+U is usually too narrow, so it needn't be nearer the real one than the gap without.", "r²SCAN+U can choose the wrong magnetic order, or give one to a crystal that really has none."], "caution": "The crystal's structure or ground state is in some doubt; see the notes after the results.", "values": {"conductivity_W_per_m_K": 4.6, "conductivity_by_axis_W_per_m_K": {"a": 5.2, "b": 5.0, "c": 3.4}, "isotopically_pure_conductivity_W_per_m_K": 4.6, "conductivity_in_100_nm_grains_W_per_m_K": 3.2, "conductivity_by_axis_within_one_100_nm_grain_W_per_m_K": {"a": 3.8, "b": 3.6, "c": 2.2}, "frequency_below_which_heat_is_carried_in_100_nm_grains_cm-1": {"50%": 63, "90%": 205}, "percent_of_heat_by_the_lowest_three_branches_in_100_nm_grains": 51, "lattice_thermal_diffusivity_mm2_per_s": 2.0, "isochoric_heat_capacity_MJ_per_m3_K": 2.31, "heat_carriers": {"median_free_path_nm": 26, "median_speed_km_per_s": 2.4, "median_lifetime_ps": 11, "percent_of_heat_capacity_that_carries_half_the_heat": 1.3}, "frequency_below_which_heat_is_carried_cm-1": {"50%": 54, "90%": 122}, "percent_of_heat_by_frequency_cm-1": {"0 to 50": 44, "50 to 100": 42, "100 to 150": 5, "150 to 200": 1, "200 to 250": 1, "250 to 300": 1, "over 300": 5}, "percent_of_heat_by_branch": {"1": 19, "2": 20, "3": 22, "4": 11, "5": 9, "6": 6, "7 to 54": 13}, "modes_that_carry_the_most_heat": [{"branch": 3, "at": "q = (0, 0, 1/5)", "equivalent_wavevectors": 2, "frequency_cm-1": 26, "speed_km_per_s": 4.1, "lifetime_ps": 90, "percent_of_heat": 3.8}, {"branch": 3, "at": "q = (0, 1/5, 0)", "equivalent_wavevectors": 2, "frequency_cm-1": 40, "speed_km_per_s": 5.1, "lifetime_ps": 33, "percent_of_heat": 3.0}, {"branch": 1, "at": "q = (1/9, 0, 0)", "equivalent_wavevectors": 2, "frequency_cm-1": 18, "speed_km_per_s": 2.7, "lifetime_ps": 130, "percent_of_heat": 2.9}, {"branch": 2, "at": "q = (0, 1/5, 1/5)", "equivalent_wavevectors": 4, "frequency_cm-1": 23, "speed_km_per_s": 2.5, "lifetime_ps": 66, "percent_of_heat": 2.2}, {"branch": 3, "at": "q = (1/9, 1/5, 0)", "equivalent_wavevectors": 4, "frequency_cm-1": 51, "speed_km_per_s": 4.8, "lifetime_ps": 17, "percent_of_heat": 2.1}, {"branch": 1, "at": "q = (0, 1/5, 1/5)", "equivalent_wavevectors": 4, "frequency_cm-1": 23, "speed_km_per_s": 2.9, "lifetime_ps": 38, "percent_of_heat": 1.8}, {"branch": 3, "at": "q = (1/9, 0, 0)", "equivalent_wavevectors": 2, "frequency_cm-1": 33, "speed_km_per_s": 4.7, "lifetime_ps": 25, "percent_of_heat": 1.7}, {"branch": 3, "at": "q = (0, 1/5, 1/5)", "equivalent_wavevectors": 4, "frequency_cm-1": 47, "speed_km_per_s": 4.7, "lifetime_ps": 14, "percent_of_heat": 1.7}], "heat_capacity_weighted_anharmonic_linewidth_percent_of_frequency": 1.8, "cubic_forces_at_classical_thermal_displacements_percent_of_harmonic": 15, "four_phonon_percent_of_heat_carrying_phonons_scattering": 5, "tunnelling_percent_of_conductivity": 5}, "structure": {"cell": {"a": 5.314, "b": 8.786, "c": 10.967, "beta": 92.01}, "sites": [["Sr", "4a", 0, 0, 0], ["Ni", "4e", 0, 0.3233, 0.25], ["Pu", "4e", 0, 0.6591, 0.25], ["O", "8f", 0.1279, 0.484, 0.351], ["O", "8f", 0.1698, 0.193, 0.855], ["O", "8f", 0.173, 0.1761, 0.3454]], "relaxed_in": "r²SCAN+U (U = 2.4 eV on Ni)", "starting_structure": "a calculated one from the Alexandria database"}, "ground_state": {"method": "r²SCAN+U", "program": "dft", "energy_above_hull_meV_per_atom": 97, "magnetic_order": "antiferromagnetic"}, "notes_on_the_results": {"notes": ["The forces are those of the antiferromagnetic state that was calculated, at 0 K. Its spins or orbitals then have less symmetry than the crystal, so the fit averages the force constants over their domains, and misses the harmonic forces by 1.2%. Heat that the spins carry is left out, and so is their scattering of phonons. That scattering would lower the lattice's part, above all where the spins are disordered. In our test at 300 K, MnF₂, MnO and MnTe, and NiO and Fe₂O₃ with a U, came out at 0.7 to 1.4 times their measured conductivities, but Cr₂O₃ at 3.4 times.", "The conductivity would be 5% higher without four-phonon scattering, and 1% higher in the relaxation-time approximation.", "Our own correction for the longest sound waves, which phono3py's mesh samples poorly, gives 12% of the conductivity.", "The grains' walls are taken to scatter every phonon. The conductivity in grains includes 0.24 W/(m K) of tunnelling, which was calculated again with the walls' scattering added to the modes' widths. The values by axis within one grain include tunnelling.", "Tunnelling isn't calculated again for the mean values without four-phonon scattering and with one isotope of each element, but is held at 0.23 W/(m K).", "By the fitted force constants, the lowest optical mode at Γ is 55 cm⁻¹, moving the atoms mostly along b, with 63% of its kinetic energy on Pu, 24% on O and 13% on Ni; and the lowest mode of the waves that double the cell, at q = (0, 0, 1/2), is 35 cm⁻¹, with 54% of its kinetic energy on Pu, 21% on O, 13% on Ni and 12% on Sr. Under 40 cm⁻¹ the fit can be off by tens of cm⁻¹, and can hide a weak instability. A mode can be low because its atoms are heavy, so these shares needn't show which atom is held most loosely.", "A separate calculation of its harmonic spectrum, by frozen waves, found no imaginary mode at its own wavevectors.", "The remaining notes are on the crystal's structure and ground state.", "The crystal's relaxation began in space group P-31c with 18 atoms in the primitive cell, and didn't keep that symmetry.", "The ground state's moments on plutonium are the spins alone, without the orbital moments that spin–orbit coupling brings. The real moments on plutonium, and their order, may be quite different, or they may vanish.", "Against the structure on which the magnetic orders were first compared, the lowest one's relaxation strains the crystal by up to 3.4% and shifts atoms by up to 0.14 Å.", "The ground state's band edges weren't searched for again with spin–orbit coupling, so its gap with that may be too wide."]}, "run_times": {"this_property": ["Drawing of randomly displaced supercells: 7 s on 4 vCPUs (AMD EPYC).", "r²SCAN+U single point, 18 runs (spin-polarised): from 12 min (216 atoms, 4 k-points) to 3.3 h (360 atoms, 2 k-points) on 32 vCPUs, summing to 13 h.", "r²SCAN+U single point, 4 runs (360 atoms, 1 k-point, spin-polarised): 29 to 36 min each on 16 vCPUs (AMD EPYC), summing to 2.1 h.", "r²SCAN+U single point, out of memory (360 atoms, 2×2×2 k-mesh, spin-polarised): 18 s on 32 vCPUs (Intel Xeon).", "r²SCAN+U single point, unfinished (360 atoms, 2×2×2 k-mesh, spin-polarised): 17 s on 32 vCPUs (Intel Xeon).", "PBEsol+U single point, 4 runs (72 atoms, spin-polarised): from 67 s (12 k-points) to 4.9 min (64 k-points) on 16 vCPUs (Intel Xeon), summing to 11 min.", "PBEsol+U search for the lowest filling of the orbitals (72 atoms, 4 k-points, spin-polarised, light settings): 3.6 min on 4 vCPUs (AMD EPYC).", "PBEsol+U relaxation (72 atoms, 24 k-points, spin-polarised, 6 steps): 7.9 min on 16 vCPUs (Intel Xeon).", "PBEsol+U single point with band energies, 3 runs (72 atoms, 48 k-points, spin-polarised): from 3.9 min (bands at 15 k-points) to 10 min (bands at 72 k-points) on 16 vCPUs (Intel Xeon), summing to 19 min.", "PBEsol+U DFPT permittivity and Born charges with their ground state (72 atoms, 24 k-points, 96-point k-mesh for the field's response in a reduced basis, spin-polarised): 37 min on 32 vCPUs (Intel Xeon).", "phono3py and FourPhonon, phonon Boltzmann transport with three-phonon scattering and randomly sampled four-phonon processes, after a fit of force constants to given forces (18 atoms, 450 three-phonon q-points): 6.0 min on 16 vCPUs (Intel Xeon).", "Together these used 483 vCPU-hours."]}}